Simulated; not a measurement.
{"property": "binding of a point defect to a dislocation", "host": "SiC", "host_structure": "4H", "dislocation": "threading edge (a-type) dislocation", "burgers_vector": "1/3⟨11-20⟩, 3.08 Å long", "line": "[0001]", "glide_plane": "{1-100}", "form": "a bonding from a further search", "defect": "W in place of Si", "series": ["Substitutes for Si, and its vacancy, at the threading edge (a-type) dislocation in 4H-SiC, by defect", "W in place of Si at the dislocations of 4H-SiC, by dislocation"], "definition": "The defect's energy in the perfect crystal less that at its best place found at the core, each over the same cell without it, so that a positive value means attraction. The defect is defined by the atoms added and removed, and may take any shape. The main value has the Fermi level at the middle of each method's own gap, and on each side the charge that HSE06 makes stable there, among those found. The cores' own bands keep their filling.", "cell": "A periodic cell of 480 atoms, 10.1 Å long along the line, has two straight dislocations of opposite sign. Each lies 14 Å from the nearest other, and the cell was strained to cancel its mean stress, except along the line. One dislocation takes the defect.", "method": "Plane-wave PAW DFT in our DFT code, at 0 K, with no vibrations or spin–orbit coupling. Every run has a cutoff of 330 eV (the middle of its fade, and below the program's default for many elements) and Gaussian smearing of 0.01 eV. r²SCAN relaxed the structures, at its own lattice. The values in HSE06 and a dielectric-dependent r²SCAN hybrid (15.1% exact exchange, which is 1/ε∞ in r²SCAN) are single points on those. Each supercell's energy follows our DFT code's search for lower electronic states, magnetic ones included. The reference is a perfect supercell of 480 atoms with the same length along the line. Forces are under 0.02 eV/Å, at the k-point (¼, ¼, ¼). Charged cells have Kumagai and Oba's correction, with r²SCAN's static permittivity (a mean of 10.0), and the two cells are aligned by the potential at the atoms farthest from the cores. A charge counts only where our own test finds its carriers bound to the defect, and not spread through the cell or along a core. A carrier that only a hybrid's own relaxation would trap is missed.", "search": "At the core the learned potential PET-MAD made 74 relaxations, from unlike sites and from random leaps. At each charge of the main search another learned potential relaxed 54 starts. DFT relaxed 13 structures: the lowest of those and some sites picked for their strain or bonding, and at other charges its own lowest. The perfect crystal was searched likewise, with 12 in DFT.", "known_errors": "This kind of calculation missed its small check against measurements. In Si, r²SCAN binds neutral O 44% and neutral B 90% more strongly than measured, and neutral Au 53% more weakly, though measurements average over sites. A weaker check of sites, mostly against images of nitride alloys, passed with 9 of 10: in eight cases in GaN, AlN and diamond (four from one experiment) r²SCAN puts the solute on the observed side of the core, as its size alone would, and in GaN it picks the dislocation that gathers more Al, but not the one that gathers more Mg. Binding energies in other hosts, and the charge levels, are unchecked. In 15 repeats, a cell with 1.8 times the atoms changed r²SCAN's binding by 0.025 eV (3%) on average, and by up to 0.08 eV (20%) for a charged dopant in GaAs. In 5, a longer line changed it by 0.016 eV (1%) on average. In 29 random cases, two searches from different seeds, one twice as wide and neither with exchanges of atoms, gave main values within 0.05 eV in 25. For a vacancy and an interstitial in SiC they differed by 0.6 and 0.7 eV (19 and 66%). In 6 cases the energy at some charge differed by over 0.1 eV, so the other charges and the levels are less sure. On 67 bindings in 14 semiconductors, r²SCAN in VASP differed by 0.024 eV (2%) on average, and at most by 0.18 eV (43%), for Cu in InP. That leaves out five in which VASP ended in another spin state, and those in which it gave no value. In 58 tests of r²SCAN, PBEsol and RPBE on small cells, these settings gave forces within 0.5% of those at 600 eV with the default cores.", "doubts": ["Some of these results are doubtful; see the notes after them."], "charge": {"at_the_core": 0, "in_the_perfect_crystal": 1}, "binding_energy_eV": {"r²SCAN": 4.01, "HSE06": 3.94, "dielectric-dependent r²SCAN hybrid": 3.93}, "agreement": "All find attraction. They span 0.08 eV, or 2% of their mean size.", "by_charge": {"+2": {"r²SCAN at the core": "3 C at 1.85–2.11 Å, 0.0 μB, but not stable while the clean core is neutral, so the core itself may hold these carriers", "r²SCAN in the perfect crystal": "4 C at 1.96 Å, 0.0 μB"}, "+1": {"r²SCAN at the core": "3 C at 1.86–2.14 Å, 1.0 μB", "r²SCAN in the perfect crystal": "4 C at 1.98–2.01 Å, 1.0 μB", "binding_eV": {"r²SCAN": 3.63, "HSE06": 3.63}}, "0": {"r²SCAN at the core": "3 C at 1.86–2.28 Å, 0.0 μB", "r²SCAN in the perfect crystal": "4 C at 2.03–2.07 Å, 2.0 μB", "binding_eV": {"r²SCAN": 4.04, "HSE06": 4.05}}, "−1": {"r²SCAN at the core": "2 C at 1.89–2.28 Å, 1.0 μB", "r²SCAN in the perfect crystal": "4 C at 2.05–2.08 Å, 3.0 μB, and metastable, as freeing carriers to a band gains 0.15 eV"}, "−2": {"r²SCAN at the core": "2 C + 1 Si at 1.94–2.42 Å, 0.0 μB, but not stable while the clean core is neutral, so the core itself may hold these carriers", "r²SCAN in the perfect crystal": "4 C at 2.06–2.27 Å, 0.0 μB, and metastable, as freeing carriers to a band gains 0.83 eV"}}, "charge_levels": {"about": "Transitions between the charges that count, in eV above the perfect crystal's valence edge, so with no shallow, hydrogen-like ones. HSE06 has only the charges that r²SCAN makes stable, or nearly so, in or near its gap, at the core or in the crystal. The core's are given only within the window in which the clean core stays neutral, as judged by the clean array's bands and by opening or forming a bond to trap two carriers, with like trials of one. Here it's narrowed by a deeper trap, which separate runs found by relaxing a guest's charged form without the guest.", "r²SCAN": {"crystal's_gap": 2.61, "in_the_perfect_crystal": {"+2/+1": 0.76, "+1/0": 1.33}, "window": [0.69, 1.22], "at_the_core": {"+1/0": 0.92}, "binding_eV_with_the_Fermi_level_at_the_window's_ends": [3.57, 3.93]}, "HSE06": {"crystal's_gap": 3.14, "in_the_perfect_crystal": {"+2/+1": 1.02, "+1/0": 1.68}, "window": [0.97, 1.71], "at_the_core": {"+1/0": 1.26, "0/−1": 1.64}, "binding_eV_with_the_Fermi_level_at_the_window's_ends": [3.58, 4.12]}}, "by_place": {"about": "r²SCAN's binding at each unlike place that it relaxed, with the charge 0 there and in the perfect crystal. It leaves out 1 where the defect didn't hold that charge or the other dislocation changed, which may be lower. The crystal has hexagonal and cubic sites, and the reference is the lower, so a place of the other sort includes their difference.", "columns": ["x from the core's middle (Å)", "y", "the clean site's volume (% over the crystal's)", "nearest atoms", "binding (eV)"], "rows": [[0.5, -0.6, 36.3, "3 C at 1.86–2.28 Å, with 0 μB, for 2 in the crystal", 4.04], [-1.3, 0.1, 27.3, "5 C at 2.01–2.37 Å, with 0 μB, for 2 in the crystal", 3.42], [0.3, 1.4, 14.7, "3 C at 1.85–2.10 Å, with 0 μB, for 2 in the crystal", 3.39], [-1.1, 2.7, -9.8, "4 C at 1.82–1.99 Å, with 0 μB, for 2 in the crystal", 1.68], [1.6, 0.9, 13.6, "3 C + 1 Si at 1.94–2.27 Å, with 0 μB, for 2 in the crystal", 0.38]]}, "structures_in_r²SCAN": {"about": "Of the main states. Atoms are given in Å from the guest, with z along the line, and at the core y normal to {1-100}. The crystal's nearest neighbours are 1.89 Å apart. A Löwdin charge depends on its basis, and suits only a comparison of the two places.", "clean_core": {"period_ang": 10.08, "in_10.08_ang_of_line": {"rings_of_3_4_5_or_7_atoms": {"4": 1, "5": 2, "7": 2}, "atoms_without_their_four_usual_neighbours": {"C bonded to 1 C and 3 Si": 2, "C bonded to 3 Si": 3, "Si bonded to 3 C": 3, "Si bonded to 3 C and 1 Si": 2}}, "shortest_and_longest_bonds_ang": {"Si–C": [1.74, 2.07], "Si–Si": [2.21, 2.21], "C–C": [1.63, 1.63]}, "least_and_greatest_bond_angle_deg": [81, 135]}, "at_the_core": {"ang_from_the_core's_middle": 0.8, "side": "away from the extra half-plane (stretched)", "clean_site's_Voronoi_volume_percent_over_the_crystal's": 36.3, "clean_site's_neighbours": {"C": 3}, "electron's_potential_energy_at_the_clean_site_over_the_far_atoms'_eV": -0.25, "nearest_atoms": "3 C at 1.86–2.28 Å", "ang_off_its_site": 0.69, "host_atoms_that_moved_over_0.3_bonds": 0, "Lowdin_charge_e": 1.07, "moment_added_to_the_cell_muB": 0.0, "atoms": ["W 0.00 0.00 0.00", "C 0.69 -0.41 1.68", "C -0.03 -2.02 -0.85", "C 2.06 0.59 -0.78", "C -2.25 0.66 -0.79", "Si -0.15 2.52 -0.26", "C -0.22 2.46 1.57", "Si 0.11 -2.12 2.31", "Si 2.24 0.56 2.30", "Si 1.98 0.58 -2.68"]}, "in_the_perfect_crystal": {"nearest_atoms": "4 C at 1.98–2.01 Å", "ang_off_its_site": 0.08, "host_atoms_that_moved_over_0.3_bonds": 0, "Lowdin_charge_e": 1.18, "moment_added_to_the_cell_muB": 1.0, "guest's_Hirshfeld_moment_muB": 0.67, "charge_correction_eV": 0.1, "atoms": ["W 0.00 0.00 0.00", "C 0.01 -1.90 -0.56", "C -1.63 0.99 -0.59", "C 1.63 0.98 -0.60", "C 0.00 -0.01 2.01", "C 0.00 0.02 -3.04", "Si 0.00 -1.80 -2.47", "Si -1.57 0.93 -2.49", "Si 1.58 0.93 -2.49", "Si -3.12 0.01 0.08", "Si 3.12 0.01 0.08", "Si -1.57 -2.70 0.09", "Si 1.59 -2.70 0.09", "Si 1.56 2.74 0.08", "Si -1.56 2.74 0.08", "Si 0.00 1.81 2.60", "Si 1.57 -0.89 2.61", "Si -1.57 -0.89 2.62"]}}, "notes_on_the_results": {"doubts": ["In r²SCAN the clean cell would itself take up charge at that Fermi level, so the neutral line isn't the true reference there.", "The cell's two cores are bonded differently, and the defect's has more dangling bonds than the other, so a better rebuilt core would probably bind less."]}, "run_times": ["r²SCAN relaxation of the host alone in the dipole's cell, with a search for lower electronic states, in our DFT code (480 atoms): 604 s on 16 vCPUs (AMD EPYC).", "a search of a defect's sites and shapes, with the learned potential PET-MAD, 2 runs (480 atoms): 239 to 246 s each on 16 vCPUs (AMD EPYC, Intel Xeon).", "r²SCAN relaxation of the defect in the dipole's cell, with a search for lower electronic states, in our DFT code, 13 runs (480 atoms): 25 to 75 s each on one H100.", "relaxations with a learned potential, and not DFT, 10 runs (480 atoms): 3 to 13 s each on one shared H100.", "r²SCAN relaxation of the host after the guest has left, in the dipole's cell, with a search for lower electronic states, in our DFT code, 5 runs (480 atoms): 21 to 23 s each on one H100.", "HSE06 single point of the defect in the dipole's cell, with a search for lower electronic states, in our DFT code, 5 runs (480 atoms): 38 to 73 s each on one H100.", "HSE06 single point of the host alone in the dipole's cell, with a search for lower electronic states, in our DFT code (480 atoms): 24 s on one H200.", "r²SCAN relaxation of carriers that the clean core traps, in the dipole's cell, with a search for lower electronic states, in our DFT code, 13 runs (480 atoms): 650 to 3,974 s each on 16 vCPUs (AMD EPYC, Intel Xeon).", "HSE06 single point of carriers that the clean core traps, in the dipole's cell, with a search for lower electronic states, in our DFT code, 2 runs (480 atoms): 26 to 27 s each on one H200.", "HSE06 single point of carriers that the clean core traps, in the dipole's cell, with a search for lower electronic states, in our DFT code, 4 runs (480 atoms): 965 to 1,802 s each on 16 vCPUs (AMD EPYC, AMD EPYC 9755, Intel Xeon).", "r²SCAN relaxation of the host after the guest has left, in the dipole's cell, with a search for lower electronic states, in our DFT code (480 atoms): 831 s on 16 vCPUs (Intel Xeon).", "dielectric-dependent r²SCAN hybrid single point of the defect in the dipole's cell, with a search for lower electronic states, in our DFT code (480 atoms): 95 s on one H100.", "dielectric-dependent r²SCAN hybrid single point of the host alone in the dipole's cell, with a search for lower electronic states, in our DFT code (480 atoms): 31 s on one H200.", "r²SCAN relaxation of the host alone in the perfect supercell, with a search for lower electronic states, in our DFT code (480 atoms): 204 s on 16 vCPUs (AMD EPYC).", "r²SCAN relaxation of the defect in the perfect supercell, with a search for lower electronic states, in our DFT code, 12 runs (480 atoms): 19 to 88 s each on one H100.", "HSE06 single point of the defect in the perfect supercell, with a search for lower electronic states, in our DFT code, 4 runs (480 atoms): 25 to 43 s each on one H100.", "HSE06 single point of the host alone in the perfect supercell, with a search for lower electronic states, in our DFT code (480 atoms): 27 s on one H100.", "dielectric-dependent r²SCAN hybrid single point of the defect in the perfect supercell, with a search for lower electronic states, in our DFT code (480 atoms): 61 s on one H100.", "dielectric-dependent r²SCAN hybrid single point of the host alone in the perfect supercell, with a search for lower electronic states, in our DFT code (480 atoms): 33 s on one H100."]}